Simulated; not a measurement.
{"title": "On α-cristobalite SiO₂(101) with 4.9 F per nm², Al(CH₃)₂(OCH₃) hands one OCH₃ to one Si atom, and leaves with one of the surface's halogen atoms", "sort": "barrier of a ligand exchange", "process": "A model of a step in thermal atomic layer etching. Materials and reagents are varied systematically, so this pair needn't be a known or workable etch.", "equation": "F* + Al(CH₃)₂(OCH₃) → OCH₃* + AlF(CH₃)₂", "notation": "A star marks what is bound to the surface. Each gas is the one written molecule, though some would condense or form dimers, as those of Al and Ga do strongly.", "surface": "α-cristobalite SiO₂(101) with 4.9 F per nm². The reacting atom is one of the top Si atoms, chosen for its bonds to F. It starts with 3 O and 1 F as neighbours, of which 1 F is terminal. Only paths that hand the ligand to that atom were searched.", "series": [{"series": "On fluorides and fluorinated surfaces, Al(CH₃)₂(OCH₃) hands one OCH₃ to a metal atom, and leaves with one of the surface's halogen atoms", "what_changes": "the surface", "here": "α-cristobalite SiO₂(101) with 4.9 F per nm²"}, {"series": "On α-cristobalite SiO₂(101) with 4.9 F per nm², a reagent hands one OCH₃ to one Si atom, and leaves with one of the surface's halogen atoms", "what_changes": "the reagent", "here": "Al(CH₃)₂(OCH₃)"}, {"series": "On α-cristobalite SiO₂(101) with 4.9 F per nm², Al(CH₃)₂L hands one L to one Si atom, and leaves with one of the surface's halogen atoms", "what_changes": "the ligand L", "here": "OCH₃"}], "method": {"slab": "The slab was cut from the bulk crystal, with two sheets of tetrahedra. Its lowest layers are held at the bulk's places, and their cut bonds are capped with H. Its top was annealed with the learned potential PET-MAD-S 1.6, and r²SCAN+rVV10 then chose among several forms. For this record DFT relaxed all but the 40 held atoms of the slab's 104 (Si₃₂H₈O₅₆F₈), in a periodic cell of 12.86 by 12.86 Å at 99° (1.63 nm²) that is 25 Å high.", "dft": "Plane-wave PAW DFT, with a cutoff of 570 eV (around which the plane waves fade out), the Γ point alone, Gaussian smearing of 0.02 eV and a dipole correction. Each gas is one molecule in a box, at the same cutoff. Structures were converged on r²SCAN+rVV10's own forces, to 0.03 eV/Å unless a doubt says otherwise, by our optimiser, in which a learned potential only chooses the next point. Each energy is then a single point with a search for lower electronic states, magnetic ones included. The values in HSE06-D3(BJ), rev-vdW-DF2, RPBE and ωB97M-V are such single points on r²SCAN+rVV10's structures, and not those methods' own minima or saddles. RPBE has no dispersion term, so can put a state that dispersion binds, as it does a large adsorbed molecule, far too high.", "search": "Paths were searched with the potential PET-MAD (PET-MAD-S 1.6, learned from r²SCAN without spin), with D3(BJ) added. From 1 choice of reacting atoms it relaxed 288 poses with the bonds half made, tried to climb from 45 of them to saddles, and drove the bonds from 20 other starts, and found 14 paths, repeats included. 2 of the lowest paths were then tried in DFT. The record gives one that runs downhill from the gas if there is one, and otherwise the lowest, preferring those without side reactions. A lower path, or another reaction altogether, may exist. Any barrier between the gas and the path's start wasn't searched for in DFT. Where a path's products lie above its saddle, it was ranked mostly by their energy in the potential. The potential also searched for deeper bound states, from about 30 starts in which the ligand had already passed. In r²SCAN+rVV10, none had a rise to the products over 0.1 eV above the path's largest.", "clusters": "A value “on a cluster” is the slab's in ωB97M-V, plus the named method's less ωB97M-V's on C3H14AlFO4Si2, which is cut from each structure around the reacting atoms, with H on its 5 cut bonds. A gas is its own cluster. Those runs are the DFT code's, all-electron and scalar-relativistic, with the functionals in x2c-TZVPPall with added diffuse functions, and with no counterpoise correction. CCSD(T) is on restricted Hartree–Fock orbitals, with a frozen core and frozen natural orbitals, in x2c-TZVPPall, and MP2 adds the step to x2c-QZVPPall with diffuse functions, without extrapolating. Whatever the cluster leaves out, such as most of a molecule's binding by dispersion, stays the hybrid's. As a test of the cut, the change from r²SCAN+rVV10 to ωB97M-V in the reaction energy differs by 0.02 eV between cluster and slab, or 6% of that value.", "zero_point_terms": "They are harmonic, from the vibrations of 19 atoms at and around the reacting bonds, with all the others held.", "warnings": "The optimiser's points go through the program's interface for dynamics, which can warn of a trajectory's energy whenever the search jumps to an unrelated structure. A real change of electronic state at a given structure shows against its single point, and is then listed as a doubt."}, "known_errors": ["This sort missed our check against the temperatures at which chlorosilanes begin to exchange Cl for F on fluoride powders, which tests only an order. Over 14 cases, the path's highest point over the free reagent in r²SCAN+rVV10 put 16 of 22 like pairs (73%) in the measured order, where the mark was 75% and chance gives 50%. No other reagent or sort of surface was tested. Si(CH₃)₄, which doesn't react, lay above SiCl₄ on 5 of the 5 fluorides that have both values, where the mark was 5 of 6. No single step's measured barrier was found.", "A search with twice the effort and another seed led DFT to a highest saddle or a product over 0.1 eV lower in 8 of 28 repeated cases (by up to 1.19 eV), and to another sort of outcome in 3. On bare oxides alone, it found a lower one in 4 of 7. A finer k-mesh changed 14 cases' energies by 0.003 eV on average (0.4% of their mean size), and by at most 0.01.", "Molecules and crystals passed our check of the changes between like cases, against measured or tabulated enthalpies, which include the vibrations that these energies lack. r²SCAN+rVV10's mean errors, with their shares of the enthalpies' mean size, were 0.17 eV (5%) for 19 sublimations of halides, 0.10 eV (9%) for 13 gaseous dimers and adducts, 0.31 eV (33%) for 9 gas reactions that each exchange two to four F for Cl (half of it from InF₃ alone) and 0.33 eV (35%) for 4 reactions that form gaseous acetylacetonates. In the first two groups its values mostly lie above the enthalpies. On r²SCAN+rVV10's structures the four shares were 4, 8, 50 and 52% in HSE06-D3(BJ); 11, 10, 39 and 46% in rev-vdW-DF2; 43, 42, 41 and 53% in RPBE; 4, 5, 35 and 24% in ωB97M-V.", "Energies are electronic ones, extrapolated to no smearing, with no zero-point, thermal or entropy terms and no spin–orbit coupling. They hold for this slab and coverage, and the slab's size wasn't varied for this case."], "reacting_bonds": {"site_and_mechanism": "Al goes to a terminal F of the same Si atom", "bonds_to_form": ["O114–Si82", "Al105–F102"], "bonds_to_break": ["Al105–O114"], "bonds_free_to_break_or_stay": ["F102–Si82"]}, "outcome": "No saddle was found on this path. The atoms were dragged into the product's bonding, and fell out of it when they were let go. So as far as it was followed, the step needs only the rise to the products apart. The rest of the way to the gas wasn't calculated.", "values": [{"quantity": "rise with no saddle", "definition": "The energy of the products apart less that of the adsorbed complex. r²SCAN+rVV10 found no saddle on the way. The other methods didn't test for one.", "eV": {"r²SCAN+rVV10": 0.95, "CCSD(T) on a cluster": 0.87, "HSE06-D3(BJ)": 0.85, "rev-vdW-DF2": 0.67, "RPBE": -0.42, "ωB97M-V": 0.9}, "agreement": "The slab's 4 methods with dispersion span 0.28 eV, or 29% of r²SCAN+rVV10's value. RPBE, without dispersion, has the opposite sign to r²SCAN+rVV10.", "zero_point_term_to_add_eV": {"r²SCAN+rVV10": -0.09}}, {"quantity": "largest rise", "definition": "Each method's own largest rise from one state to a later one, between the reactants and the products, among the states that it calculated. In r²SCAN+rVV10 it's from the adsorbed complex to the products apart.", "eV": {"r²SCAN+rVV10": 0.95, "CCSD(T) on a cluster": 0.87, "HSE06-D3(BJ)": 0.85, "rev-vdW-DF2": 0.67, "RPBE": 0.16, "ωB97M-V": 0.9}, "agreement": "The slab's 4 methods with dispersion span 0.28 eV, or 29% of r²SCAN+rVV10's value.", "zero_point_term_to_add_eV": {"r²SCAN+rVV10": -0.09}}, {"quantity": "adsorption energy", "definition": "The energy of the adsorbed complex less that of the reactants apart. It's negative where the gas binds. That state is a chemically bound adduct, with Al105–O86 formed. Only places near the reacting sites were searched.", "eV": {"r²SCAN+rVV10": -1.28, "CCSD(T) on a cluster": -1.22, "HSE06-D3(BJ)": -1.2, "rev-vdW-DF2": -1.02, "RPBE": 0.16, "ωB97M-V": -1.27}, "agreement": "The slab's 4 methods with dispersion agree on the sign, and span 0.26 eV, or 20% of r²SCAN+rVV10's value. RPBE, without dispersion, has the opposite sign to r²SCAN+rVV10.", "zero_point_term_to_add_eV": {"r²SCAN+rVV10": 0.1}}, {"quantity": "reaction energy", "definition": "The energy of the products apart less that of the reactants apart. It's negative where the step releases energy. The surface after was relaxed from this path's end, and may not be in its lowest form.", "eV": {"r²SCAN+rVV10": -0.32, "CCSD(T) on a cluster": -0.35, "HSE06-D3(BJ)": -0.36, "rev-vdW-DF2": -0.35, "RPBE": -0.26, "ωB97M-V": -0.36}, "agreement": "The slab's 4 methods with dispersion agree on the sign, and span 0.04 eV, or 12% of r²SCAN+rVV10's value. RPBE, without dispersion, has the same sign as r²SCAN+rVV10.", "zero_point_term_to_add_eV": {"r²SCAN+rVV10": 0.01}}], "notes": ["DFT also converged a saddle of a proposed path, at -0.01 eV from the reactants apart, which isn't on the path that is given."], "states": {"about": "All of these are r²SCAN+rVV10's, unless a key names another method. An atom's number is its place in the cell, and a bonded neighbour is any atom within about 1.3 times the sum of the covalent radii, which at a saddle can be a mere contact. Energies count from the surface before the step, with any arriving gas far away. Stiff vibrations are the harmonic ones above 1300 cm⁻¹, of the atoms around the reacting bonds alone. A slab's gap and edges are those of the whole thin slab at its k-points, surface states and underside included, so they aren't the material's own. Where a molecule has no bound empty level, its LUMO is a state of its box. The dipole is the whole cell's, and is positive where its positive end is on top.", "in_order": [{"state": "the surface before the step", "is": "a minimum", "lengths_Å": {"F102–Si82": 1.57}, "bonded_neighbours_Å": {"Si82": "F102 1.57, O86 1.61, O80 1.61, O58 1.62", "F102": "Si82 1.57"}, "bader_charges_e": {"Si82": 3.37, "F102": -0.86}, "gap_eV": {"r²SCAN+rVV10": 7.07, "HSE06-D3(BJ)": 8.23}, "band_edges_from_the_vacuum_eV": {"r²SCAN+rVV10": {"highest_filled": -9.39, "lowest_empty": -2.32}, "HSE06-D3(BJ)": {"highest_filled": -10.29, "lowest_empty": -2.06}}, "dipole_e_Å": -1.07}, {"state": "the arriving gas", "is": "a molecule of AlC₃H₉O", "lengths_Å": {"Al105–O114": 1.7}, "bonded_neighbours_Å": {"Al105": "O114 1.70, C110 1.94, C106 1.95", "O114": "C115 1.40, Al105 1.70"}, "bader_charges_e": {"Al105": 2.4, "O114": -1.43}, "homo_lumo_gap_eV": {"r²SCAN+rVV10": 5.98, "HSE06-D3(BJ)": 6.42}}, {"state": "the adsorbed complex", "is": "a minimum off the path, the lowest that was found with the gas whole, which may lie at another site", "energy_eV": -1.28, "lengths_Å": {"Al105–O114": 1.86, "O114–Si82": 1.72, "Al105–O86": 1.88}, "bonded_neighbours_Å": {"Si82": "O58 1.63, O80 1.63, O114 1.72, O86 1.89, F102 1.64", "O86": "Si62 1.63, Si82 1.89, Al105 1.88", "Al105": "O114 1.86, O86 1.88, C106 1.94, C110 1.94", "O114": "C115 1.45, Si82 1.72, Al105 1.86"}, "bader_charges_e": {"Si82": 3.37, "O86": -1.7, "Al105": 2.44, "O114": -1.48, "sum over the atoms from the gas": 0.08}, "gap_eV": {"r²SCAN+rVV10": 5.1, "HSE06-D3(BJ)": 5.98}, "dipole_e_Å": -0.44, "other_bonds_since_the_reactants": "O86–Al105 formed"}, {"state": "the path's start", "is": "a minimum", "energy_eV": -1.05, "lengths_Å": {"O114–Si82": 1.8, "Al105–F102": 1.87, "Al105–O114": 1.84, "F102–Si82": 1.78}}, {"state": "the path's end", "is": "no minimum, but the point to which the atoms were dragged", "energy_eV": -0.39, "lengths_Å": {"O114–Si82": 1.6, "Al105–F102": 1.66, "Al105–O114": 4.51, "F102–Si82": 5.44}}, {"state": "the surface after the step", "is": "a minimum", "lengths_Å": {"O114–Si82": 1.6}, "stiff_vibrations_per_cm": [1488, 1497, 1505, 3011, 3087, 3125], "bonded_neighbours_Å": {"Si82": "O114 1.60, O58 1.62, O86 1.62, O80 1.62", "O114": "C115 1.43, Si82 1.60"}, "bader_charges_e": {"Si82": 3.35, "O114": -1.43}, "gap_eV": {"r²SCAN+rVV10": 6.04, "HSE06-D3(BJ)": 7.19}, "band_edges_from_the_vacuum_eV": {"r²SCAN+rVV10": {"highest_filled": -7.98, "lowest_empty": -1.93}, "HSE06-D3(BJ)": {"highest_filled": -8.87, "lowest_empty": -1.68}}, "dipole_e_Å": -0.71}, {"state": "the leaving gas", "is": "a molecule of AlC₂H₆F", "lengths_Å": {"Al105–F102": 1.66}, "bonded_neighbours_Å": {"F102": "Al105 1.66", "Al105": "F102 1.66, C110 1.94, C106 1.94"}, "bader_charges_e": {"F102": -0.89, "Al105": 2.41}, "homo_lumo_gap_eV": {"r²SCAN+rVV10": 6.16, "HSE06-D3(BJ)": 6.68}}]}, "structures": {"about": "Positions in Å of the reacting groups and the atoms that hold them, with the vacuum along +z. The minima and saddles are r²SCAN+rVV10's. The slab is periodic in its plane, so two bonded atoms may be printed a cell apart.", "the path's start": "O58 3.73 1.73 11.65; O80 2.14 3.52 12.43; Si82 3.47 2.74 12.97; O86 4.84 3.64 12.85; F102 3.23 1.25 13.90; Al105 3.32 1.79 15.69; C106 1.69 1.39 16.63; H107 1.74 1.67 17.69; H108 0.82 1.88 16.20; H109 1.48 0.31 16.61; C110 5.14 1.44 16.26; H111 5.87 1.75 15.51; H112 5.40 1.97 17.19; H113 5.32 0.38 16.45; O114 3.24 3.32 14.66; C115 3.33 4.71 15.02; H116 2.81 4.85 15.96; H117 4.38 5.00 15.11; H118 2.85 5.31 14.25", "the surface after the step": "O58 3.67 1.58 11.70; O80 2.20 3.63 12.38; Si82 3.48 2.74 12.82; O86 4.78 3.71 12.85; O114 3.22 2.03 14.23; C115 2.74 2.68 15.41; H116 2.48 1.91 16.12; H117 3.52 3.32 15.83; H118 1.85 3.28 15.18"}, "run_times": ["search for a molecule's low forms with the learned potential OrbMol-v2, 2 runs (10 to 14 atoms): 18 to 35 s each on 8 vCPUs (AMD EPYC).", "search for the step's paths with the learned potential PET-MAD and D3(BJ) (118 atoms): 5,606 s on 16 vCPUs (Intel Xeon).", "r²SCAN+rVV10 relaxation, with the learned potential PET-MAD choosing the steps, 10 runs (104 to 118 atoms): 36 to 208 s each on 16 vCPUs (AMD EPYC, AMD EPYC 9755).", "r²SCAN+rVV10 single point, with a search for lower electronic states, 12 runs (104 to 118 atoms): 45 to 86 s each on 16 vCPUs (AMD EPYC).", "r²SCAN+rVV10 relaxation of a molecule in the DFT code, with the learned potential PET-MAD choosing the steps, 3 runs (10 to 14 atoms): 21 to 103 s each on 8 vCPUs (AMD EPYC, AMD EPYC 9755, Intel Xeon).", "r²SCAN+rVV10 single point of a molecule in the DFT code, with a search for lower electronic states, 5 runs (10 to 14 atoms): 26 to 70 s each on 8 vCPUs (AMD EPYC, AMD EPYC 9755, Intel Xeon).", "r²SCAN+rVV10 search for saddles and their ends in the DFT code, with the learned potential PET-MAD choosing the steps (118 atoms): 2,789 s on 16 vCPUs (AMD EPYC).", "rev-vdW-DF2 single point of a molecule in the DFT code, with a search for lower electronic states, 4 runs (10 to 14 atoms): 21 to 185 s each on 8 vCPUs (AMD EPYC, AMD EPYC 9755, Intel Xeon).", "RPBE single point of a molecule in the DFT code, with a search for lower electronic states, 4 runs (10 to 14 atoms): 12 to 37 s each on 8 vCPUs (AMD EPYC, AMD EPYC 9755, Intel Xeon).", "HSE06-D3(BJ) single point of a molecule in the DFT code, with a search for lower electronic states, 4 runs (10 to 14 atoms): 26 to 231 s each on 8 vCPUs (AMD EPYC, Intel Xeon).", "ωB97M-V single point of a molecule in the DFT code, with a search for lower electronic states, 2 runs (10 to 14 atoms): 69 to 133 s each on 8 vCPUs (AMD EPYC, AMD EPYC 9755).", "rev-vdW-DF2 single point, with a search for lower electronic states, 3 runs (104 to 108 atoms): 32 to 37 s each on 16 vCPUs (AMD EPYC).", "RPBE single point, with a search for lower electronic states, 3 runs (104 to 108 atoms): 19 to 31 s each on 16 vCPUs (AMD EPYC).", "HSE06-D3(BJ) single point, with a search for lower electronic states (104 atoms): 16 s on one H200.", "ωB97M-V single point, with a search for lower electronic states, 2 runs (104 to 108 atoms): 29 to 33 s each on one H200.", "rev-vdW-DF2 single points on 2 structures in the DFT code, with a search for lower electronic states (118 atoms): 134 s on 16 vCPUs (Intel Xeon).", "RPBE single points on 2 structures in the DFT code, with a search for lower electronic states (118 atoms): 92 s on 16 vCPUs (AMD EPYC 9755).", "HSE06-D3(BJ) single points on 2 structures in the DFT code, with a search for lower electronic states (118 atoms): 37 s on one H100.", "ωB97M-V single points on 2 structures in the DFT code, with a search for lower electronic states (118 atoms): 54 s on one H100.", "r²SCAN+rVV10 force constants by finite differences in the DFT code, 3 runs (104 to 118 atoms): 197 to 1,045 s each on 16 vCPUs (AMD EPYC).", "r²SCAN+rVV10 force constants by finite differences in the DFT code, 2 runs (10 to 14 atoms): 318 to 570 s each on 8 vCPUs (AMD EPYC 9755).", "search for bound states with the learned potential PET-MAD and D3(BJ) (118 atoms): 368 s on 16 vCPUs (AMD EPYC).", "HSE06-D3(BJ) single point, with a search for lower electronic states (104 atoms): 127 s on 16 vCPUs (AMD EPYC).", "ωB97M-V single point, with a search for lower electronic states (104 atoms): 360 s on 16 vCPUs (AMD EPYC).", "search for low forms with the learned potential PET-MAD and D3(BJ) (108 atoms): 839 s on 16 vCPUs (Intel Xeon).", "HSE06-D3(BJ) single point, with a search for lower electronic states (108 atoms): 17 s on one H100.", "r²SCAN+rVV10 relaxation of a molecule in the DFT code, with the learned potential OrbMol-v2 choosing the steps, 2 runs (10 to 14 atoms): 28 to 31 s each on 16 vCPUs (AMD EPYC, Intel Xeon).", "a run of the DFT code that needed more memory, 2 runs (10 to 14 atoms): 49 to 145 s each on 8 vCPUs (AMD EPYC, Intel Xeon).", "ωB97M-V single point of a molecule in the DFT code, with a search for lower electronic states (14 atoms): 170 s on 16 vCPUs (AMD EPYC 9755).", "ωB97M-V single point of a molecule in the DFT code, with a search for lower electronic states (10 atoms): 19 s on one H200.", "single points of a molecule or a capped cluster in HSE06-D3(BJ), ωB97M-V, r²SCAN+rVV10, in a triple-zeta basis, in the DFT code, 5 runs (10 to 25 atoms): 4 to 23 s each on 8 vCPUs (AMD EPYC, AMD EPYC 9755).", "CCSD(T) of a molecule or a capped cluster in a triple-zeta basis, with MP2 in a quadruple-zeta one, in the DFT code, 2 runs (11 to 15 atoms): 34 to 42 s each on 16 vCPUs (AMD EPYC, Intel Xeon Platinum 8488C).", "CCSD(T) of a molecule or a capped cluster in a triple-zeta basis, with MP2 in a quadruple-zeta one, in the DFT code, 2 runs (10 to 14 atoms): 26 to 58 s each on 8 vCPUs (AMD EPYC 9755, Intel Xeon 6975P-C).", "CCSD(T) of a molecule or a capped cluster in a triple-zeta basis, with MP2 in a quadruple-zeta one, in the DFT code (25 atoms): 83 s on 32 vCPUs (AMD EPYC)."]}